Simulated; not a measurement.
{"formula": "V12CrSi3", "space_group": "Pmmm", "property": "surface energy and work function", "of": {"face": "(1 0 0)", "terminations": ["half a plane of V, with V4CrSi at 1.15 Å beneath it as cut", "half a plane of V, with V4Si2 at 1.18 Å beneath it as cut"]}, "method": {"name": "r²SCAN on a slab", "program": "dft", "known_error": "In our r²SCAN tests on four faces of Fe and Ni, work functions were 0.25 to 1.0 eV too low, and Fe's mean surface energy matched measurement; other magnets' are untested."}, "notes": ["The slab was started in the crystal's magnetic order, and no other was tried at the face.", "The surface stress is rough: in our test on one face of a metal, it went from 0.8 to 1.9 N/m with the mesh and the thickness.", "The moments are sizes, for each element's outermost atoms, however deep those lie. Each is within a sphere whose radius is about 0.4 of its atom's shortest bond, so a change in that bond at the face changes the value by that alone.", "The cut leaves half of one plane on each side, and a face that ends in a whole plane can have very different values.", "The cut breaks 41.0 V–V (2.31 to 2.88 Å), 22.8 V–Si (2.62 to 2.63 Å) and 4.6 V–Cr (2.60 Å) bonds per nm², for the two new faces together.", "The slab's two sides differ, so its energy and stress are their means, and any pair of numbers is in the order of the terminations.", "The slab is bare and stoichiometric. A learned potential (PET-OMat) chose its cut and starting positions, from which r²SCAN relaxed it, with its middle held. A reconstruction may have been missed, and no other thickness was tried.", "The remaining notes are on the crystal's structure and ground state.", "r²SCAN puts the magnetic metals Cr, Fe and Co too low in energy beside many of their compounds, so one that has been made can seem unstable, most of all where that element is among its competing phases.", "r²SCAN can give a metal moments that are too large, or that the real one lacks, and can choose the wrong order."], "values": {"mean_surface_energy_J_per_m2": 2.58, "work_function_eV": [4.18, 3.86], "mean_tensile_surface_stress_averaged_over_directions_N_per_m": 2.0, "outer_atoms_move_out_from_slab_middle_A": [{"V": 0.05}, {"V": 0.0}], "moment_within_spheres_of_topmost_atoms_μB": [{"Cr": 2.6}, {"Cr": 1.12}], "their_moment_within_spheres_in_the_crystal_μB": [{"Cr": 1.2}, {"Cr": 1.2}]}, "structure": {"cell": {"a": 4.668, "b": 4.697, "c": 9.347}, "sites": [["V", "2i", 0.2534, 0, 0], ["V", "2j", 0.2523, 0, 0.5], ["V", "2r", 0, 0.5, 0.1216], ["V", "2r", 0, 0.5, 0.3724], ["V", "4v", 0.5, 0.2545, 0.2487], ["Cr", "1f", 0.5, 0.5, 0], ["Si", "1h", 0.5, 0.5, 0.5], ["Si", "2q", 0, 0, 0.2511]], "relaxed_in": "r²SCAN", "starting_structure": "a calculated one from the Alexandria database", "slab": {"atoms": 48, "thickness_A": 14.0, "surface_cell": {"a": 4.7, "b": 9.35, "gamma": 90.0}}}, "ground_state": {"method": "r²SCAN", "program": "dft", "energy_above_hull_meV_per_atom": 15, "magnetic_order": "ferrimagnetic"}, "notes_on_the_results": {"notes": ["Another cut of this face gives 2.57 J/m², as the mean of its two sides."]}, "run_times": {"this_property": ["The learned potential PET-OMat, first guess at the structure, which DFT may not use (16 atoms): 8 s on 4 vCPUs (AMD EPYC).", "The learned potential PET-OMat, screening and relaxations of candidate slabs, 3 runs (at most 96 atoms): from 49 s (1 face) to 4.3 min (15 faces) on 16 vCPUs (Intel Xeon), summing to 7.1 min.", "r²SCAN relaxation in a fixed cell, 6 runs (spin-polarised, cell with vacuum): from 2.5 min (32 atoms, 64 k-points, 5 steps) to 16 min (96 atoms, 16 k-points, 9 steps) on 16 vCPUs (Intel Xeon), summing to 51 min.", "r²SCAN single point, 11 runs (spin-polarised): from 49 s (16 atoms, 1,008 k-points) to 12 min (64 atoms, 81 k-points, cell with vacuum) on 16 vCPUs (Intel Xeon), summing to 48 min.", "Together these used 28 vCPU-hours.", "These runs were for 6 cuts of its faces together."]}}